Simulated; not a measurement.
{"fragment": "Si2H6", "formula": "Si2H6", "covered_by": "(Cp)*, 7 in the cell, or 3.9 a nm²", "abbreviations": {"Cp": "cyclopentadienyl, C5H5"}, "face": "C54-TiSi₂(111)", "about": "Part of a network of reactions for the thermal atomic layer deposition of TiSi2 on itself. The slab was cut from the crystal at rev-vdW-DF2's lattice (a = 4.805, b = 8.267, c = 8.541 Å), and is 6.9 Å thick, with its lowest 42% of atoms held and Si outermost. In rev-vdW-DF2 it had the lowest surface energy of 26 endings of 9 low-index faces that aren't polar, each in its smallest cell, at chemical potentials midway between those of the film's equilibria with its two neighbouring solids. In rev-vdW-DF2's tests of this slab with Cl, CO and an adatom, a finer k-mesh than the energies' moved an energy of adsorption by up to 0.01 eV (1.1%), a wider cell (where the site was the same) by 0.006 eV (0.5%), and more held layers by 0.04 eV (3.5%), where the percentages are of those energies' mean size. The film is taken to be this form of the crystal, though it may grow in another, or be amorphous.", "method": "Plane-wave PAW DFT in our DFT code. rev-vdW-DF2 made the structures and vibrations, from starts that learned potentials proposed, and r²SCAN+rVV10, optB88-vdW and RPBE are single points on those structures. optB88-vdW is close kin to rev-vdW-DF2, so their agreement shows little. RPBE has no dispersion, so it binds large fragments too weakly, to the slab and to each other. A star marks what is adsorbed. Energies are electronic, with no zero-point energy unless they say so. PET-MAD ran with D3 dispersion. The slab is Ti32Si64, with its lowest 40 atoms held, in a cell of 1.82 nm² by 27.5 Å, with a dipole correction. Its k-mesh is 2×2 shifted for structures and 2×2 shifted for energies, which are extrapolated from a Gaussian smearing of 0.2 eV. Each energy had a search for lower electronic states. rev-vdW-DF2's also tested for a magnet, and the other methods have spin only where it found one. In a bond or a structure the slab's atoms are marked (s) and the layer's (l), and z is from the slab's highest atom under the layer alone. Atoms count as bonded within 1.22 times the sum of their covalent radii plus 0.1 Å, and hollows of different stacking aren't told apart. Wavenumbers are with the slab held still, so by the reduced mass the stretch of a bond to one of its atoms is too low, by up to about half where that atom is much the lighter. The layer is held still too, so the stretch of a heavy atom's bond to one of its light atoms can be several times too low. The layer's copies are spectators, and whatever the equation names is added to them. Every structure has that same count, which stay whole on the slab but are arranged anew, and its energy is taken against the layer alone, as its own search arranged it, which needn't be the lowest way. What is added can squeeze the spectators into the rest of a small cell, which can cost more than on a wide face at this coverage. Only a metal atom that is added, bare or in a complex, may bond to spectators, and not if one of its ligands is their like. Any other bond to one counts as another species, and so as another step. Whether such a layer would form, or last at a process's temperature, isn't tested here.", "the_layer_alone_in_rev-vdW-DF2": {"copies_by_their_bonds": {"C to 1 Si": 6, "C to 1 Si and 1 Ti; H to 1 Ti": 1}}, "known_errors": ["Against 9 binding energies of H, O and small molecules on Ru, Rh and Ir, derived from measurements, the mean absolute error was 0.33 eV (29% of the mean size) in rev-vdW-DF2, 0.49 (43%) in r²SCAN+rVV10, 0.33 (29%) in optB88-vdW and 0.29 (25%) in RPBE. In rev-vdW-DF2, all of them were too strong. RPBE's error is mostly that of NH₃ and two alkanes, which it binds too weakly or not at all. In rev-vdW-DF2, 7 differences between them of over 0.2 eV (0.61 on average) were 25% off, and 100% had the right sign. So rev-vdW-DF2 missed our pass mark (0.2 eV and 25%, with differences under 50% off and 85% right in sign). Trends between faces are barely tested. No measured case had a halogen, a precursor or a large ligand, or was on Mo or a compound.", "That check is of clean faces. Among spectators only two values were checked, water's binding among O on Ru and CO's barrier to burning among O on Rh (with 0.44 of a layer, against the measured 0.5), and the mean absolute error was 0.18 eV (20% of the mean size) in rev-vdW-DF2, 0.33 (37%) in r²SCAN+rVV10, 0.18 (21%) in optB88-vdW and 0.27 (30%) in RPBE. These are too few for a pass.", "A lower arrangement may exist. A fragment that is no step's reactant has seldom had such a start.", "Of 161 random states and tops on covered faces, a search twice as long from another seed found one lower by over 0.1 eV for 29 (18%), by 1.12 eV at most, and only a higher one for 25. It found one for 1 of the 2 that had none.", "In 14 random cases with no spin in the narrower cells, VASP's r²SCAN+rVV10 gave the saddles' heights over their two ends within 0.008 eV of this program's on average (1.0% of their mean size), and 0.04 eV at worst."], "search": "The learned potential PET-MAD relaxed 56 starts, and then 40 changes to the lowest. The starts brought the free molecule down onto the layer or into a hole in it, or took its poses from the clean face, so a lower form may lie behind a barrier. Some were set aside, as a spectator rose out of contact with the slab (7 starts); it broke up (4 starts); one of the slab's atoms left its site (3 starts); a spectator broke up (1 start); it bonded to a spectator (1 start). Another learned potential relaxed the lowest again. DFT relaxed 4 of the proposed structures.", "reaction": "Si2H6(g) → Si2H6*", "its_energy_eV": {"covered": {"rev-vdW-DF2": -0.35, "r²SCAN+rVV10": -0.36, "optB88-vdW": -0.47, "RPBE": 0.26, "range": "0.73 eV, 203% of their mean size (0.12 eV without RPBE)", "signs": "differ, but only by RPBE's"}, "clean": {"rev-vdW-DF2": -0.58, "r²SCAN+rVV10": -0.6, "optB88-vdW": -0.52, "RPBE": 0.21}}, "rise_from_the_clean_face_eV": {"rev-vdW-DF2": 0.23, "r²SCAN+rVV10": 0.25, "optB88-vdW": 0.05, "RPBE": 0.04, "range": "0.21 eV, 147% of their mean size (0.20 eV without RPBE)", "signs": "agree"}, "entrance": {"about": "A rough estimate of what it costs to get through the layer. PET-MAD pressed the molecule through the layer onto the slab and lifted it off in several ways, and DFT relaxed only the highest point of the lowest one or two, with the height of its centre held and springs that keep its bonds from stretching far, which can raise it. A point whose layer then moved by over 0.8 Å is passed over, so the easiest way in may be lower. It lay 1.9 Å from the slab. That is no saddle, it includes any rearranging of the layer, and the factor has no entropy. The layer moved by up to 0.4 Å in that relaxation, so a point further in may lie higher.", "above_the_free_molecule_eV": {"rev-vdW-DF2": 0.69, "r²SCAN+rVV10": 0.72, "optB88-vdW": 0.71, "RPBE": 1.96, "range": "1.27 eV, 125% of their mean size (0.03 eV without RPBE)", "signs": "agree"}, "°C": [200, 300, 400], "log10_Boltzmann_factor": {"rev-vdW-DF2": [-7.4, -6.1, -5.2], "r²SCAN+rVV10": [-7.7, -6.3, -5.4], "optB88-vdW": [-7.5, -6.2, -5.3], "RPBE": [-20.8, -17.2, -14.6], "range": [13.4, 11.1, 9.4], "range_without_RPBE": [0.3, 0.2, 0.2]}}, "in_rev-vdW-DF2": {"bonded": "it lies clear of the slab", "bonded_on_the_clean_face": "Si to 1 Si and 1 Ti; H to 1 Si and 1 Ti", "bonds_to_the_slab_Å": "none, and the nearest contact is 4.69 Å", "own_bonds_Å": {"Si1–H2": 1.5, "Si1–H3": 1.49, "Si1–H4": 1.5, "Si1–Si5": 2.35, "Si5–H6": 1.49, "Si5–H7": 1.5, "Si5–H8": 1.49}, "bader_charge_e": -0.01, "bader_charges_e": {"Si1": 1.91, "H2": -0.65, "H3": -0.65, "H4": -0.65, "Si5": 1.97, "H6": -0.64, "H7": -0.65, "H8": -0.65}, "work_function_eV": {"the_layer_alone": 4.3, "with_it": 4.35}, "wavenumbers_cm-1": "32 47 55 76 81 160 200 377 386 420 605 607 811 886 906 912 922 926 2136 2143 2148 2157 2163 2181", "to_the_nearest_spectators_Å": ["H4–H(l) 2.25", "H6–H(l) 2.41", "H4–H(l) 3.05"], "structure_Å": "Si1 0.00 0.00 5.47; H2 -0.46 -0.95 6.53; H3 1.48 0.17 5.60; H4 -0.29 -0.63 4.14; Si5 -1.12 2.05 5.72; H6 -0.96 2.92 4.52; H7 -0.55 2.77 6.90; H8 -2.57 1.81 5.96; H(l) 0.94 -0.96 2.29; H(l) -2.08 4.19 2.81; H(l) -1.33 -1.46 1.40"}, "notes": ["Some of the clean face's values are from a cell of another width.", "Si2H6* is bound differently on the clean face (Si to 1 Si and 1 Ti; H to 1 Si and 1 Ti), so the two faces' values are of unlike states."], "doubts": ["Some of these results are doubtful; see the notes after them."], "notes_on_the_results": {"doubts": ["In rev-vdW-DF2 2 of 5 starts of Si2H6* on the clean face didn't stay as they were. The lowest of those became SiH3SiH2* + H*, 0.02 eV below the given state, which may be short-lived."]}, "run_times": ["a search for a fragment's layers with the learned potential PET-MAD (216 atoms): 9,488 s on 16 vCPUs (AMD EPYC).", "anneals by molecular dynamics, and relaxations with a learned potential, and not DFT (166 atoms): 108 s on one shared H100.", "relaxations with a learned potential, and not DFT, 2 runs (166 to 174 atoms): 2 to 3 s each on one shared H100.", "rev-vdW-DF2 relaxation of a slab in our DFT code, 8 runs (166 to 174 atoms): 396 to 1,950 s each on 16 vCPUs (AMD EPYC, Intel Xeon).", "rev-vdW-DF2 single point on a slab in our DFT code, with a search for lower electronic states, 6 runs (166 to 174 atoms): 70 to 476 s each on 16 vCPUs (AMD EPYC, Intel Xeon).", "a search for a fragment's poses with the learned potential PET-MAD (104 atoms): 410 s on 16 vCPUs (Intel Xeon).", "a search for a fragment's poses among spectators with the learned potential PET-MAD (174 atoms): 2,005 s on 16 vCPUs (Intel Xeon).", "r²SCAN+rVV10 single point on a slab in our DFT code, with a search for lower electronic states, 4 runs (166 to 174 atoms): 147 to 461 s each on 16 vCPUs (AMD EPYC, Intel Xeon).", "optB88-vdW single point on a slab in our DFT code, with a search for lower electronic states, 4 runs (166 to 174 atoms): 44 to 77 s each on 16 vCPUs (AMD EPYC, Intel Xeon).", "RPBE single point on a slab in our DFT code, with a search for lower electronic states, 4 runs (166 to 174 atoms): 31 to 63 s each on 16 vCPUs (AMD EPYC, Intel Xeon).", "rev-vdW-DF2 force constants of an adsorbate by finite differences in our DFT code, 2 runs (174 atoms): 538 to 1,256 s each on 16 vCPUs (AMD EPYC, Intel Xeon).", "rev-vdW-DF2 relaxation with a molecule's height held in our DFT code, with the learned potential PET-MAD choosing the steps, 2 runs (174 atoms): 291 to 460 s each on 16 vCPUs (Intel Xeon)."]}